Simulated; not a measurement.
{"formula": "Ni5InGa2", "space_group": "I4/mmm", "property": "optical response and colour of a metal", "method": {"name": "r²SCAN", "program": "dft", "known_error": "In our tests on 21 metals, its reflectance near 633 nm missed the measured one by 4 percentage points in the median, but by 19 to 28 in copper, TiN and AuAl₂, and in an earlier test by 38 in VN."}, "notes": ["The spectrum is that of independent particles, without local fields or spin–orbit coupling. The free electrons' damping isn't calculated, but taken as 0.1 eV. The transitions between bands are smeared by 0.1 eV, and their lifetimes, which would smooth peaks and dips, are left out.", "A reflectance is a flat surface's at normal incidence, and the colour is that of its mirror reflection in daylight. They and ε are means over polarisations. The film is free-standing and has that mean ε, and the sunlight is AM1.5G. The sphere is far smaller than the wavelength, and a value for a range is a mean over photon energy.", "The lowest plasmon is taken as the first energy at which ε₁ rises through zero with an ε₂ under 2, or under 5 if that zero is sharp. The strongest peak of energy loss can lie far higher. Over 8 eV ε₁ often grazes zero, so the plasmon can be many eV wide, and another zero could have counted. Its energy hasn't been tested against measurement."], "values": {"unscreened_plasma_energy_of_free_electrons_eV": 5.01, "least_unscreened_plasma_energy_over_polarisations_eV": 4.57, "polarisation_of_plasmon_and_onset": "along c", "lowest_plasmon_eV": 14.93, "interband_onset_eV": null, "reflectance_percent": {"450 nm": 38, "550 nm": 53, "633 nm": 60, "650 nm": 61}, "permittivity_at_633_nm": {"ε1": -7.1, "ε2": 13}, "interband_ε2": {"0.5 eV": 55, "0.75 eV": 45, "1 eV": 33, "1.25 eV": 26, "1.5 eV": 20, "2 eV": 13, "3 eV": 7.8, "5 eV": 12}, "plasmonic_quality_−ε1/ε2_at_633_nm": 0.53, "colour_CIELAB": {"L*": 78, "a*": 2, "b*": 16, "C*": 16}, "sunlight_absorbed_by_an_opaque_piece_percent": 39, "daylight_through_a_10_nm_film_percent": 38, "width_of_hyperbolic_range_eV": 0.0, "absorption_of_a_small_sphere_in_water_um2_per_um3": {"400 to 700 nm": 24, "700 to 1350 nm": 5.5}, "mean_interband_ε2_from_800_to_2500_nm": 33}, "structure": {"cell": {"a": 3.832, "c": 13.371}, "sites": [["Ni", "2a", 0, 0, 0], ["Ni", "8g", 0, 0.5, 0.1351], ["In", "2b", 0, 0, 0.5], ["Ga", "4e", 0, 0, 0.2462]], "relaxed_in": "r²SCAN", "starting_structure": "a calculated one from the Alexandria database"}, "ground_state": {"method": "r²SCAN", "program": "dft", "energy_above_hull_meV_per_atom": 80, "magnetic_order": "none"}, "notes_on_the_results": {"notes": ["The free electrons' plasma energy is 5.01 eV (4.6 across c and 5.8 along c). The plasmon is given for light polarised along c, where the crystal conducts best. That polarisation's ε₁ first rises through zero at 2.99 eV, but with an ε₂ of 7.5 that is too damped to count as a plasmon. The lowest zero that is sharp, or has little loss, is the plasmon at 14.93 eV.", "Up to 8 eV, the mean ε₂ of the transitions between bands has a local peak of 12 at 5.0 eV. For light polarised along c, the ε₂ of the transitions between bands is already over 1 at 0.3 eV, the lowest energy that is looked at, so no onset is given. A clear window, in which it stays under 1 just above the plasmon, is looked for only where the plasmon lies under 5 eV.", "At 633 nm, by axis, ε is −5.1 + 13i across c and −11 + 14i along c. Depending on the polarisation, it reflects 56% across c and 68% along c, a contrast of 12 points.", "Between 0.5 and 5 eV, a small sphere of it in water absorbs with its most prominent peak at 2.76 eV, where its cross-section for each volume is 30 μm² per μm³ and ε is −1.5 + 8.4i for the polarisation that absorbs most. By 5 eV that cross-section has risen further, to 40. The sphere's plasmon needs ε₁ near −3.5 and a small ε₂.", "From 4.50 eV to 5.26 eV, ε₁ is negative for one polarisation and positive for another, and that is the widest of several such stretches. But to count as hyperbolic it has to be larger in size than ε₂ in both, and no such range is 0.05 eV wide. Within that stretch it comes nearest at 4.80 eV, where ε is 5.3 + 11i across c and −2.2 + 9.3i along c."]}, "run_times": {"this_property": ["r²SCAN single point with independent-particle optics (8 atoms, 576 k-points, 124 bands, k·p interpolation between the k-points): 65 s on 4 vCPUs (AMD EPYC)."]}}